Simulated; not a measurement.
{"formula": "Bi3AsTe6", "space_group": "R3m", "property": "pair of antisites", "of": {"defect": "As and Bi on each other's sites", "charge": 0}, "method": {"name": "r²SCAN+rVV10 supercell, relaxed in a fixed cell", "program": "dft", "known_error": "It wasn't checked against measurement; in our tests larger cells changed it by up to 0.52 eV, and may change it by more where the two atoms aren't neighbours or leave their sites."}, "notes": ["Two nearby atoms of unlike elements, from among As, Bi and Te, were exchanged in a supercell of 70 atoms that repeats every 11.4 Å, and all atoms were relaxed in the fixed cell.", "Only the neutral defect was calculated, though in a crystal with a gap a charged one may cost less.", "An element's sites are numbered in the order in which the structure lists them.", "The values leave out spin–orbit coupling.", "The remaining notes are on the crystal's structure and ground state.", "Without spin–orbit coupling, the gap in r²SCAN+rVV10 of a compound of Pb, Bi or Po can be far wider than the real one, as it is in PbTe and Bi₂Te₃.", "With spin–orbit coupling a gap in r²SCAN+rVV10 is usually too narrow, so it needn't be nearer the real one than the gap without."], "structure": {"cell": {"a": 4.304, "c": 62.139}, "sites": [["Bi", "3a", 0, 0, 0], ["Bi", "3a", 0, 0, 0.1056], ["Bi", "3a", 0, 0, 0.506], ["As", "3a", 0, 0, 0.6049], ["Te", "3a", 0, 0, 0.2009], ["Te", "3a", 0, 0, 0.2998], ["Te", "3a", 0, 0, 0.4107], ["Te", "3a", 0, 0, 0.6952], ["Te", "3a", 0, 0, 0.8058], ["Te", "3a", 0, 0, 0.9148]], "relaxed_in": "r²SCAN+rVV10", "starting_structure": "a calculated one, made by putting other elements into a structure from the Materials Project or the Crystallography Open Database and relaxing it with the learned potential PET-OMat"}, "values": {"energy_to_exchange_two_nearby_atoms_eV": -0.21}, "ground_state": {"method": "r²SCAN+rVV10", "program": "dft", "energy_above_hull_meV_per_atom": 21, "magnetic_order": "none"}, "notes_on_the_results": {"notes": ["The cheapest pair is As–Bi3 (6.15 Å), whose exchange takes −0.21 eV. Since that is below zero, the crystal is lower with some atoms exchanged than in this order.", "The mean distance to the atoms that were nearest to each site goes from 2.96 to 3.15 Å with Bi on As's site (6 Te) and from 3.14 to 3.03 Å with As on Bi3's site (6 Te, which end at 2.72 to 3.34 Å). Those atoms are each site's nearest before the swap, and needn't be so afterwards.", "The crystal's gap in r²SCAN+rVV10 is 0.47 eV, and the swap leaves no level deep in it, and no free electrons or holes.", "A learned potential (PET-OMat) gave DFT its first guesses, and found no other low minimum by pushing the atoms around this pair, leaving aside any in which it goes back. Also relaxed: As–Bi1 (4.57 Å), at the same energy; As–Te6 (2.88 Å), 0.71 eV higher; As–Te1 (5.04 Å), 1.08 eV higher. Further pairs were relaxed only with that potential, which puts As–Te2 (3.04 Å), As–Te4 (5.61 Å), Bi1–Te6 (5.30 Å) and 11 more higher, though it can misrank them."]}, "run_times": {"this_property": ["The learned potential PET-OMat, relaxations of a supercell with an antisite pair (70 atoms, 18 defect positions): 42 s on 16 vCPUs (AMD EPYC).", "r²SCAN+rVV10 relaxation in a fixed cell, 4 runs (70 atoms, 4 k-points): from 89 s (7 steps) to 2.9 min (9 steps) on 16 vCPUs (AMD EPYC), summing to 8.7 min.", "r²SCAN+rVV10 relaxation in a fixed cell (70 atoms, 4 k-points, 7 steps): 5 s on one H100 GPU.", "r²SCAN+rVV10 single point, 8 runs (70 atoms): from 49 s (4 k-points, spin-polarised) to 3.5 min (24 k-points) on 16 vCPUs, summing to 15 min.", "r²SCAN+rVV10 single point, 3 runs (70 atoms, 4 k-points, spin-polarised): 5 s each on one H100 GPU, summing to 14 s.", "r²SCAN+rVV10 single point, 2 runs (10 atoms): 21 s (28 k-points) and 46 s (168 k-points) on 4 vCPUs.", "Together these used 6.6 vCPU-hours and 19 s of an H100.", "Its runs, timed or not, include those on the perfect crystal."]}}